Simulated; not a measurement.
{"formula": "C5H9NO4", "space_group": "Ibam", "property": "electric field gradients and quadrupole couplings", "method": {"name": "r²SCAN+rVV10", "program": "dft", "known_error": "In our tests on 74 crystals, 83 quadrupole couplings of various elements lay typically 10% from the measured ones, and within 25% four times in five, though small ones can be far off."}, "notes": ["The gradients are for atoms at rest. Vzz is the tensor's principal value of largest size. A coupling is the size of eQVzz/h, for the isotope's tabulated quadrupole moment Q (Stone, IAEA, INDC(NDS)-0833, 2021). A site's number counts its element's sites in the structure's order.", "Our tests had no ²H, and no ¹⁴N in a molecule. Where water or a CH₃, NH₃ or NH₄ group turns, a measured coupling is an average, and can be far smaller.", "The remaining notes are on the crystal's structure and ground state.", "In a crystal of molecules, the gap in r²SCAN+rVV10 was typically 35 to 45% narrower than by G₀W₀ in our tests."], "caution": "Some of these results are doubtful; see the notes after them.", "values": {"sites": {"C1": {"Vzz_1e21_V_per_m2": 0.59, "asymmetry": 0.58}, "C2": {"Vzz_1e21_V_per_m2": 2.16, "asymmetry": 0.78}, "C3": {"Vzz_1e21_V_per_m2": 3.89, "asymmetry": 0.8}, "C4": {"Vzz_1e21_V_per_m2": 3.91, "asymmetry": 0.52}, "C5": {"Vzz_1e21_V_per_m2": 4.04, "asymmetry": 0.42}, "H1": {"Vzz_1e21_V_per_m2": 2.74, "asymmetry": 0.08, "isotope": "2H", "quadrupole_coupling_size_MHz": 0.19, "highest_NQR_line_MHz": 0.146}, "H2": {"Vzz_1e21_V_per_m2": 2.8, "asymmetry": 0.01, "isotope": "2H", "quadrupole_coupling_size_MHz": 0.193, "highest_NQR_line_MHz": 0.145}, "H3": {"Vzz_1e21_V_per_m2": 1.71, "asymmetry": 0.2, "isotope": "2H", "quadrupole_coupling_size_MHz": 0.118, "highest_NQR_line_MHz": 0.094}, "H4": {"Vzz_1e21_V_per_m2": 2.8, "asymmetry": 0.03, "isotope": "2H", "quadrupole_coupling_size_MHz": 0.194, "highest_NQR_line_MHz": 0.147}, "H5": {"Vzz_1e21_V_per_m2": 2.76, "asymmetry": 0.01, "isotope": "2H", "quadrupole_coupling_size_MHz": 0.191, "highest_NQR_line_MHz": 0.144}, "H6": {"Vzz_1e21_V_per_m2": 2.69, "asymmetry": 0.05, "isotope": "2H", "quadrupole_coupling_size_MHz": 0.186, "highest_NQR_line_MHz": 0.142}, "O1": {"Vzz_1e21_V_per_m2": -14.8, "asymmetry": 0.05, "isotope": "17O", "quadrupole_coupling_size_MHz": 9.16, "highest_NQR_line_MHz": 2.75}, "O2": {"Vzz_1e21_V_per_m2": -12.8, "asymmetry": 0.49, "isotope": "17O", "quadrupole_coupling_size_MHz": 7.91, "highest_NQR_line_MHz": 2.27}, "O3": {"Vzz_1e21_V_per_m2": -10.7, "asymmetry": 0.94, "isotope": "17O", "quadrupole_coupling_size_MHz": 6.65, "highest_NQR_line_MHz": 1.78}, "O4": {"Vzz_1e21_V_per_m2": 12.1, "asymmetry": 0.1, "isotope": "17O", "quadrupole_coupling_size_MHz": 7.48, "highest_NQR_line_MHz": 2.24}, "N1": {"Vzz_1e21_V_per_m2": 0.27, "asymmetry": 0.17, "Vzz_axis": "along b", "isotope": "14N", "quadrupole_coupling_size_MHz": 0.135, "highest_NQR_line_MHz": 0.107}, "N2": {"Vzz_1e21_V_per_m2": -0.132, "asymmetry": 0.82, "Vzz_axis": "along c", "isotope": "14N", "quadrupole_coupling_size_MHz": 0.065, "highest_NQR_line_MHz": 0.062}}}, "structure": {"cell": {"a": 10.66, "b": 18.572, "c": 6.723}, "sites": [["C", "8j", 0.1783, 0.1889, 0], ["C", "8j", 0.1898, 0.3222, 0], ["C", "8j", 0.2409, 0.6223, 0], ["C", "8j", 0.2425, 0.8915, 0], ["C", "8j", 0.2476, 0.2584, 0], ["H", "8j", 0.0881, 0.3262, 0], ["H", "8j", 0.1505, 0.7561, 0], ["H", "8j", 0.2559, 0.5175, 0], ["H", "16k", 0.057, 0.4683, 0.1628], ["H", "16k", 0.0549, 0.033, 0.3374], ["H", "16k", 0.1155, 0.1847, 0.1288], ["O", "8j", 0.1265, 0.6217, 0], ["O", "8j", 0.125, 0.8951, 0], ["O", "8j", 0.1871, 0.4478, 0], ["O", "8j", 0.1893, 0.0635, 0], ["N", "4a", 0, 0, 0.25], ["N", "4b", 0.5, 0, 0.25]], "relaxed_in": "r²SCAN+rVV10", "starting_structure": "a measured one from the Crystallography Open Database"}, "ground_state": {"method": "r²SCAN+rVV10", "program": "dft", "energy_above_hull_meV_per_atom": 127, "magnetic_order": "none"}, "notes_on_the_results": {"notes": ["By Löwdin's projections, N1's p orbital along the axis of Vzz holds 1.40 electrons, and the two across it 1.41 each on average; N2's p orbital along the axis of Vzz holds 1.42 electrons, and the two across it 1.41 each on average. These counts move charge from anions to cations, so they compare only between sites with like neighbours, and to about 0.03 electron. In our tests an imbalance of under 0.2 electron followed the gradient poorly.", "Where the asymmetry is near 1, Vzz's sign and axis say little.", "The remaining notes are on the crystal's structure and ground state.", "Its volume ends 7% smaller and its cell's c ends 8% shorter than in the measured structure from which it began. The calculation leaves out thermal and zero-point expansion."]}, "run_times": {"this_property": ["r²SCAN+rVV10 single point with electric field gradients (76 atoms, 72 k-points): 29 s on 16 vCPUs (Intel Xeon).", "r²SCAN+rVV10 single point (76 atoms, 72 k-points): 48 s on 16 vCPUs (Intel Xeon).", "Together these used 21 vCPU-minutes."]}}